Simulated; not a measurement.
{"formula": "CaLa", "space_group": "P-3m1", "property": "a calculation that gave no result", "of": {"calculation": "magnetocrystalline anisotropy", "settings": {"functional": "r2SCAN", "self-consistent": false}}, "method": {"name": "magnetocrystalline anisotropy, for the crystal as relaxed in r²SCAN", "program": "dft"}, "notes": ["The remaining notes are on the crystal's structure and ground state.", "r²SCAN can give a metal moments that are too large, or that the real one lacks, and can choose the wrong order."], "structure": {"cell": {"a": 3.865, "c": 12.723}, "sites": [["Ca", "2d", "1/3", "2/3", 0.129], ["La", "2d", "1/3", "2/3", 0.6173]], "relaxed_in": "r²SCAN", "starting_structure": "a calculated one from the Alexandria database"}, "ground_state": {"method": "r²SCAN", "program": "dft", "energy_above_hull_meV_per_atom": 8, "magnetic_order": "ferromagnetic"}, "notes_on_the_results": {"notes": ["The anisotropy is not settled, since the spins' response to spin–orbit coupling could not be solved."]}, "run_times": {"this_calculation": ["r²SCAN single point with force-theorem magnetic anisotropy, stopped by an error, 2 runs (4 atoms, 300 k-points, spin-polarised): 32 to 63 s each on 16 vCPUs (Intel Xeon)."]}}